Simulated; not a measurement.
{"formula": "BaSrSi4O4N4", "space_group": "P1", "property": "band gap", "method": {"name": "HSE06, without phonons or spin–orbit coupling, but for the values that name the coupling", "program": "dft"}, "values": {"band_gap_eV": 5.78, "gap_type": "direct", "valence_top_at": "Γ", "conduction_bottom_at": "Γ", "least_direct_gap_eV": 5.78, "band_gap_with_spin_orbit_eV": 5.78}, "structure": {"cell": {"a": 7.294, "b": 7.283, "c": 7.281, "alpha": 82.16, "beta": 80.98, "gamma": 81.03}, "sites": [["Ba", "1a", 0, 0, 0], ["Ba", "1a", 0.1111, 0.9918, 0.474], ["Sr", "1a", 0.1237, 0.47, 0.9653], ["Sr", "1a", 0.9845, 0.5264, 0.5078], ["Si", "1a", 0.4462, 0.6519, 0.2044], ["Si", "1a", 0.4553, 0.1535, 0.7071], ["Si", "1a", 0.4552, 0.5555, 0.606], ["Si", "1a", 0.4639, 0.0611, 0.1043], ["Si", "1a", 0.6446, 0.878, 0.4262], ["Si", "1a", 0.656, 0.3803, 0.9258], ["Si", "1a", 0.6578, 0.7761, 0.8298], ["Si", "1a", 0.661, 0.2815, 0.3327], ["O", "1a", 0.2266, 0.668, 0.1828], ["O", "1a", 0.2336, 0.1782, 0.6967], ["O", "1a", 0.2369, 0.6387, 0.6439], ["O", "1a", 0.2502, 0.1606, 0.1336], ["O", "1a", 0.8608, 0.8371, 0.3371], ["O", "1a", 0.8718, 0.3526, 0.8314], ["O", "1a", 0.8796, 0.3053, 0.3195], ["O", "1a", 0.8802, 0.7854, 0.7993], ["N", "1a", 0.493, 0.8643, 0.2671], ["N", "1a", 0.5046, 0.3628, 0.768], ["N", "1a", 0.5114, 0.4837, 0.384], ["N", "1a", 0.5216, 0.9839, 0.8848], ["N", "1a", 0.5946, 0.1, 0.4995], ["N", "1a", 0.5939, 0.5999, 1.0015], ["N", "1a", 0.601, 0.7184, 0.6216], ["N", "1a", 0.6201, 0.2155, 0.1205]], "relaxed_in": "r²SCAN", "starting_structure": "a calculated one from the Alexandria database"}, "ground_state": {"method": "r²SCAN", "program": "dft", "energy_above_hull_meV_per_atom": 2, "band_gap_eV": 4.91, "magnetic_order": "none"}, "notes_on_the_results": {"notes": ["Spin–orbit coupling doesn't change the gap in r²SCAN on this structure, and so is taken not to change HSE06's."], "on_the_method": {"known_error": "In our tests on crystals other than halides to which it gave 4 to 6 eV, HSE06 missed 14 measured band gaps by 0.4 eV on average, nearly always too narrow, and 28 edges of absorption by as much, either way."}}, "run_times": {"this_property": ["HSE06 single point (28 atoms, 16 k-points): 33 s on 16 vCPUs (AMD EPYC).", "r²SCAN+SOC single point with band energies (28 atoms, 36 k-points, with a search for the band edges over many further k-points): 2.4 min on 16 vCPUs (AMD EPYC).", "Together these used 47 vCPU-minutes.", "Of these, the runs added for a study of the band edges with spin–orbit coupling (methods run: r²SCAN+SOC) used 38 vCPU-minutes.", "A calculation may also rest on runs that weren't added for it."]}}